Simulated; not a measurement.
{"formula": "GdBi4O8", "space_group": "Cm", "property": "altermagnetism and spin splitting", "method": {"name": "r²SCAN", "program": "dft", "known_error": "Its classing of a given order agreed with a second analysis for all 137 antiferromagnets in our tests, so it is as sure as the calculated order and structure."}, "notes": ["These values belong to the calculated collinear order, which may well not be the real one, and another order would have others.", "The values leave out spin–orbit coupling.", "The remaining notes are on the crystal's structure and ground state.", "The ground state's two gaps alone don't show whether spin–orbit coupling has inverted the bands.", "Without a U, r²SCAN can turn an insulating oxide or halide with moments into a metal.", "r²SCAN can choose the wrong magnetic order in a metal."], "caution": "The crystal's structure or ground state is in some doubt; see the notes after the results.", "values": {"is_altermagnet": false, "largest_spin_moment_within_a_sphere_μB": 6.86}, "structure": {"cell": {"a": 13.499, "b": 3.713, "c": 9.882, "beta": 120.76}, "sites": [["Gd", "2a", 0, 0, 0], ["Bi", "2a", 0.1596, 0, 0.745], ["Bi", "2a", 0.3866, 0, 0.6293], ["Bi", "2a", 0.5451, 0, 0.359], ["Bi", "2a", 0.7721, 0, 0.1842], ["O", "2a", 0.1568, 0, 0.5128], ["O", "2a", 0.1887, 0, 0.0297], ["O", "2a", 0.3491, 0, 0.3372], ["O", "2a", 0.3925, 0, 0.8593], ["O", "2a", 0.5654, 0, 0.6393], ["O", "2a", 0.6041, 0, 0.1789], ["O", "2a", 0.9311, 0, 0.1724], ["O", "2a", 0.9808, 0, 0.7396]], "relaxed_in": "r²SCAN", "starting_structure": "a calculated one from the Materials Project"}, "ground_state": {"method": "r²SCAN", "program": "dft", "energy_above_hull_meV_per_atom": 111, "magnetic_order": "antiferromagnetic", "kind_of_order_is_decided_in_this_method": false}, "notes_on_the_results": {"notes": ["In the calculated order, spins are opposed in all of the Gd–Gd pairs at 3.71 Å. The real crystal's pattern can be another.", "It isn't an altermagnet, since a translation takes one spin's atoms to the other's, which makes the two spins' bands the same at every k-point. None of the orders that were searched is one.", "The remaining notes are on the crystal's structure and ground state.", "The magnetic order is undecided, since the lowest states are too close to rank with confidence."]}}